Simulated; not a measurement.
{"formula": "Mg2TeSe", "space_group": "I-42d", "property": "point defect", "of": {"defect": "Li on Mg's site"}, "method": {"name": "DD-RSH-CAM supercell at one k-point, with the atoms held where r²SCAN+rVV10 left them after a search in PBEsol, and corrected for its size", "program": "VASP 6.6.1, with our DFT code for the band gap and the permittivities, and pydefect 0.10.1 for the correction", "known_error": "Four deep acceptors' levels were 0.4 to 1.2 eV deeper than measured."}, "notes": ["Charges from +1 to −1 were calculated, in a supercell of 48 atoms whose images lie 11.6 Å apart. There, at one mean-value k-point, away from Γ, VASP relaxed eight defect structures with PBEsol, and then, with r²SCAN+rVV10, the best at each charge that the defect held. A relaxation stops, often at its first step in the second functional, once it is predicted to gain under 4 meV more in the first or 8 meV in the second, and that gain is counted. One that runs out of steps may have up to 50 meV left. The size correction (after Kumagai and Oba) uses a static permittivity of 7.0 to 7.1 by axis.", "VASP then ran DD-RSH-CAM on four of the defect's structures and on the perfect cell, with the atoms held. Those are the states that were stable in r²SCAN or might become so, and the hybrid hasn't tested any other charge. The valence-band top is the perfect cell's highest level, moved by r²SCAN's step from its k-point to the true top, and the gap of 4.0 eV is DD-RSH-CAM's by our DFT code. These values leave out spin–orbit coupling, which narrows the ground state's gap by 0.17 eV. DD-RSH-CAM's share of exact exchange falls from 100% at short range to 21% at long range, which is the inverse of the crystal's electronic permittivity, and is half way between at 0.4 Å.", "This Li has no valence electron left to give once the defect's charge is −1, so at +1 the further holes are on the host's atoms. Only the nearest neighbours are listed, so longer bonds may be left out.", "The remaining notes are on the crystal's structure and ground state.", "The gap in r²SCAN+rVV10 is typically 20 to 30% too narrow, by our tests.", "With spin–orbit coupling a gap in r²SCAN+rVV10 is usually too narrow, so it needn't be nearer the real one than the gap without."], "caution": "Some of these results are doubtful; see the notes after them.", "structure": {"cell": {"a": 6.189, "c": 12.314}, "sites": [["Mg", "8d", 0.2773, 0.25, 0.125], ["Te", "4a", 0, 0, 0], ["Se", "4b", 0, 0, 0.5]], "relaxed_in": "r²SCAN+rVV10", "starting_structure": "a calculated one from the Alexandria database"}, "values": {"host_band_gap_eV": 4.02, "stable_charges": [1, -1], "further_charges_may_be_stable": true, "transition_levels": [{"charges": "+1/-1", "above_valence_band_eV": 1.11, "below_conduction_band_eV": 2.91}]}, "ground_state": {"method": "r²SCAN+rVV10", "program": "our DFT code", "energy_above_hull_meV_per_atom": 22, "magnetic_order": "none"}, "notes_on_the_results": {"notes": ["As the Fermi level rises through the gap, the defect's charge goes from +1 to −1. (+1/−1) lies 1.11 eV above the valence-band top and 2.91 eV below the conduction-band bottom. It takes more than one electron at once, but there the charge 0 lies 0.07 eV higher, so near that a negative U isn't shown.", "Counting from the valence-band top, the study from r²SCAN+rVV10's energies, in HSE06's gap of 3.3 eV, has (+1/0) unsettled at 0.15 eV; (0/−1) at 1.05 eV. That puts (0/−1) 2.22 eV below HSE06's conduction-band bottom. That study's energy at a charge of 0 isn't plain r²SCAN's, whose self-interaction tends to spread a carrier. The trapped hole's energy is taken from its orbital, as calculated in the same structure without that carrier.", "At a charge of −1, it has 2 Se at 2.54 Å and 2 Te at 2.74 Å, where Mg had 2 Se at 2.58 Å and 2 Te at 2.78 Å. At a charge of +1, it has 2 Se at 2.42 Å and 2 Te at 2.77 to 2.95 Å, where Mg had 2 Se at 2.58 Å and 2 Te at 2.78 Å, and lies 0.7 Å off the site, and 2 Te atoms have moved 0.7 to 0.9 Å off their sites, and two Te have formed a bond of 2.81 Å.", "With self-interaction taken out, the study in r²SCAN traps a hole 1.05 eV from the valence-band top, at a charge of 0. Methods can differ by half an eV or more on such a carrier, even on one structure.", "The remaining notes are on the crystal's structure and ground state.", "An estimate puts this formula's other structure higher. It rests on a stored DFT result in our DFT code's r²SCAN, shifted by a fit to the scale of our DFT code's r²SCAN+rVV10. Only the shift depends on a structure that a learned potential relaxed."]}, "run_times": {"this_property": ["Our DFT code, r²SCAN DFPT permittivity and Born charges with their ground state (8 atoms, 75 k-points, further k-points of its own for the field's response): 12 s on 16 vCPUs (AMD EPYC).", "Our DFT code, RPA@r²SCAN dielectric matrix at one q-point with its ground state (8 atoms, 4 k-points, 984 empty bands, 150 eV screening cutoff): 17 s on 16 vCPUs (AMD EPYC).", "Our DFT code, DD-RSH-CAM single point (8 atoms, 75 k-points): 45 s on 16 vCPUs (AMD EPYC).", "Our DFT code, DD-RSH-CAM's screened stand-in single point with band energies (8 atoms, 75 k-points, bands at 2 k-points): 76 s on 16 vCPUs (AMD EPYC).", "Our DFT code, r²SCAN single point, 2 runs (8 atoms): 7 s (36 k-points) and 9 s (144 k-points) on 4 vCPUs (AMD EPYC).", "Our DFT code, r²SCAN single point with band energies, 3 runs (8 atoms): from 10 s (36 k-points, bands at 9 k-points) to 12 s (36 k-points, bands at 49 k-points) on 4 vCPUs (AMD EPYC), summing to 33 s.", "Our DFT code, HSE06 single point with band energies (8 atoms, 3×3×3 k-mesh, bands at 2 k-points): 22 s on 16 vCPUs (AMD EPYC).", "Our DFT code, r²SCAN DFPT Γ-point phonons, permittivity and Born charges with their ground state (8 atoms, 36 k-points, further k-points of its own for the field's response): 87 s on 4 vCPUs (AMD EPYC).", "pydefect, finite-size charge corrections, 16 runs: 2 to 3 s each on 4 vCPUs (AMD EPYC), summing to 39 s.", "Its runs, timed or not, include those on the perfect crystal, and the semilocal search for the defect's structures."]}}